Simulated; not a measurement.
{"formula": "C10H8Br2N2Pd", "space_group": "C2/c", "property": "relaxed structure and formation energy", "method": {"name": "r²SCAN+rVV10", "program": "dft", "known_error": "On molecular and organic crystals with hydrogen in our tests, none with a Hubbard U, it put 14 formation energies 0.1 eV per atom below their measured enthalpies, and made volumes 5% too small, on average. Its competing phases and elements may have used any of our builds. Put on one zero, their energies agreed within 0.13 meV per atom in nine of ten, but about one magnetic run in fifty ended in another state."}, "notes": ["The hull is built from a list of measured and predicted phases of these elements, in the same method. Most of those were relaxed by a learned potential and then loosely by DFT, which in a few left the potential's cell as it was.", "In our tests the cohesive energies of 22 transition metals missed by 0.4 eV per atom on average, and a compound carries its elements' errors in proportion.", "The formation energy leaves out zero-point energy, which matters with so much hydrogen.", "The cohesive energy is relative to free atoms, and not to free molecules.", "An organic compound can lie far above the hull and still keep, since its bonds change only over high barriers.", "The groups are judged by their atoms' distances, and leave out bonds to metals.", "A label such as H1 counts that element's sites, in the structure's order.", "Our list of phases has no other structure of this formula, so none was compared.", "In a crystal of molecules, the gap in r²SCAN+rVV10 was typically 35 to 45% narrower than by G₀W₀ in our tests."], "structure": {"cell": {"a": 16.785, "b": 9.354, "c": 7.197, "beta": 110.89}, "sites": [["N", "8f", 0.0776, 0.0346, 0.3841], ["H", "8f", 0.0566, 0.3245, 0.8665], ["H", "8f", 0.1817, 0.151, 0.5544], ["H", "8f", 0.2001, 0.3065, 0.1214], ["H", "8f", 0.2321, 0.4359, 0.7881], ["Pd", "4e", 0, 0.2013, 0.25], ["C", "8f", 0.0425, 0.0962, 0.8258], ["C", "8f", 0.0857, 0.2206, 0.9101], ["C", "8f", 0.1568, 0.0437, 0.5182], ["C", "8f", 0.1668, 0.2102, 0.0526], ["C", "8f", 0.2037, 0.0765, 0.1048], ["Br", "8f", 0.0998, 0.3859, 0.4288]], "relaxed_in": "r²SCAN+rVV10", "before_relaxation": {"source": "a measured one from the Crystallography Open Database", "space_group": "C2/c", "cell": {"a": 16.864, "b": 9.356, "c": 7.44, "beta": 111.93}, "sites": [["N", "8f", 0.0773, 0.0302, 0.3859], ["H", "8f", 0.0602, 0.3139, 0.8721], ["H", "8f", 0.1802, 0.1309, 0.5641], ["H", "8f", 0.197, 0.296, 0.1103], ["H", "8f", 0.2412, 0.4295, 0.7958], ["Pd", "4e", 0, 0.1977, 0.25], ["C", "8f", 0.0433, 0.1003, 0.8281], ["C", "8f", 0.0859, 0.223, 0.9113], ["C", "8f", 0.156, 0.0391, 0.5239], ["C", "8f", 0.1664, 0.2121, 0.0521], ["C", "8f", 0.2028, 0.0795, 0.1088], ["Br", "8f", 0.0993, 0.3806, 0.4258]]}}, "values": {"formation_energy_eV_per_atom": -0.072, "energy_above_hull_meV_per_atom": 240, "cohesive_energy_eV_per_atom": 4.98, "band_gap_eV": 2.17, "gap_is_direct": true, "least_direct_gap_eV": 2.17, "density_g_per_cm3": 2.66, "volume_Å3_per_atom": 11.48, "magnetic_order": "none", "covalent_groups_of_non_metals_per_formula_unit": {"C10H8N2": 1}, "dimensions_of_bonding": 0, "is_polar": false, "nearest_neighbours_Å": {"H–C": 1.08, "N–C": 1.34, "N–Pd": 2.04, "Pd–Br": 2.43}, "neighbours": {"N": "2 C at 1.34 and 1.36 Å (119° apart) and 1 Pd at 2.04 Å", "H1, H2, H3 and H4": "1 C at 1.08 Å", "Pd": "2 N at 2.04 Å (80° apart) and 2 Br at 2.43 Å [PdN₂Br₂ square, angles 80 to 95°]", "C1": "1 N at 1.36 Å and 2 C at 1.39 and 1.45 Å", "C2, C4 and C5": "1 H at 1.08 Å and 2 C at 1.39 Å (C–C–C 119°)", "C3": "1 H at 1.08 Å, 1 N at 1.34 Å and 1 C at 1.39 Å (N–C–C 122°)", "Br": "1 Pd at 2.43 Å"}, "lowest_mixture_of_other_formulas": [{"formula": "NH4Br", "space_group": "P-43m", "share_of_atoms": 0.522, "formation_energy_eV_per_atom": -0.6, "structure_is_from": "the Materials Project"}, {"formula": "C", "share_of_atoms": 0.435}, {"formula": "Pd", "share_of_atoms": 0.043}], "energy_above_that_mixture_meV_per_atom": 240}, "measured": ["Measured at 150 K: a = 16.864 Å, b = 9.356 Å, c = 7.440 Å and β = 111.93° (Smeets et al., Acta Crystallographica C, 1997; COD 2006399). The relaxed volume is 3.0% smaller. In the measured cell, the relaxed fractional coordinates put every atom but H within 0.07 Å of its measured place, and every H within 0.21 Å. A measured place of H is often rough, above all where it was found with X-rays, which hardly see H and put it too near the atom that it is bonded to.", "Measured: volume 11.84 Å³/atom (150 K, diffraction)."], "notes_on_the_results": {"notes": ["DFT reaches this structure both by itself and after a learned potential has taken the relaxation's first steps. No distortion of lower symmetry was looked for, except any that an order of spins or orbitals brings, so the crystal may be unstable against one.", "The strongest bonds, judged by their lengths, form separate PdC₁₀N₂H₈Br₂ groups, and the shortest contact between those is H–H at 2.50 Å. Between atoms other than H it is C–C at 3.23 Å.", "The formation energy is relative to N₂ molecules, H₂ molecules, fcc Pd (ferromagnetic in r²SCAN+rVV10, unlike the real metal; the moments lower that metal by about 10 meV per Pd atom), graphite and solid Br₂.", "No moments survive from a start with parallel spins.", "The band gap is direct, at Γ. The valence bands are as high at a point near k = (0, 0.22, 0), to within 0.01 eV. The conduction bands are as low at a point near k = (0.21, 0, −0.24), to within 0.01 eV. Here k is in the reciprocal axes of the conventional cell."]}, "run_times": {"relaxation_and_ground_state": ["The learned potential PET-MAD, first guess at the structure, which DFT may not use (46 atoms): 19 s on 4 vCPUs (Intel Xeon).", "r²SCAN+rVV10 single point, 2 runs (46 atoms, 24 k-points, spin-polarised): 12 to 16 s each on 16 vCPUs (AMD EPYC).", "r²SCAN+rVV10 relaxation, 5 runs (46 atoms): from 10 s (24 k-points, 2 steps) to 26 s (24 k-points, 11 steps) on 16 vCPUs (AMD EPYC), summing to 85 s.", "r²SCAN+rVV10 single point with band energies, 2 runs (46 atoms, 24 k-points): 10 s (bands at 24 k-points) and 20 s (bands at 64 k-points) on 16 vCPUs (AMD EPYC).", "Together these used 39 vCPU-minutes."]}}